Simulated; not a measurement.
{"property": "capture of carriers at a defect's level", "host": "β-Si₃N₄", "formula": "Si3N4", "space_group": "P6_3/m", "defect": "C on a site of Si next to a vacancy of Si", "symbol": "C_Si–v_Si", "level": "(-2/-3)", "series": ["Capture at the levels of C_Si–v_Si in β-Si₃N₄", "Capture at the (-2/-3) level of C_Si in β-Si₃N₄, alone and with a neighbouring defect", "Capture at the (-2/-3) level of v_Si in β-Si₃N₄, alone and with a neighbouring defect"], "method": "Every value is calculated by DFT, and not measured, in our plane-wave PAW DFT code. Each is under its method's name: the screened hybrid HSE06; DD-r²SCAN, which is r²SCAN with a share of 1/ε∞ = 0.248 of unscreened exact exchange; the middle-range hybrid HISS; or plain r²SCAN, whose gap is too narrow. The cell has 168 sites, on r²SCAN's lattice, with one mean-value k-point and smooth cutoffs centred on 480 eV (HSE06 and HISS) and 510 eV (DD-r²SCAN and r²SCAN). Each charge's start came from a search of many sites, shapes and spins in r²SCAN and HSE06, on an earlier build. HSE06 relaxed those starts. To find two states that a downhill path joins, one charge's structure is then given the other charge and relaxed. Each method relaxed both states at those spins, and followed each along the line through the minima, with closed shells kept unpolarised. Lower electronic states were searched for at both minima's structures, and not at the other points. The points take a looser SCF tolerance than the default, which moved a test's energy by under 0.2 meV. Where the carrier leaves its orbital on the defect, the difference of the two curves is extended as a straight line. Levels have Kumagai and Oba's correction (Phys. Rev. B 89, 195205), and count from that method's own band edges. The ions beyond the cell are added, as a second vibration that a point charge displaces, to the relaxation energies, Huang–Rhys factors, light, barriers and cross-sections. Cross-sections follow Alkauskas, Yan and Van de Walle (Phys. Rev. B 90, 075202), on each method's anharmonic curves. All take HSE06's electron–phonon coupling with the bands within 26 meV of the edge, uncorrected for the cell's charge, and a point charge's Sommerfeld factor at HSE06's harmonic mean mass. That analysis is by our own code. There is no spin–orbit coupling, dispersion term, vibrational entropy or narrowing of the gap by vibrations.", "lab_check": {"result": "This kind missed most of the marks that were set before it was compared with measurements. Only its levels passed. The figures are HSE06's, mostly for Si, Ge and GaN, and no gate oxide or silicon nitride was checked.", "levels": "Passed in HSE06 and DD-r²SCAN, and missed in the other two. 55 of 57 were found, and missed by 0.13 eV on average (10% of the gap), and by up to 0.67. DD-r²SCAN's missed by 0.13, HISS's by 0.18 and r²SCAN's by 0.28. Differences within a host missed by 0.14 eV, which is 90% of their mean size, though those over 0.2 eV had the right sign in 93% of pairs. The only three in oxides (Ga₂O₃ and ZnO) were all about 0.4 eV too shallow (34 to 71% of their depth). HSE06's gaps of GaN and AlN are 8% too narrow, and the other hybrids' 5 to 16% too wide. Oxides' gaps may be further off.", "relaxation_energies": "Missed. 20 were too large by 0.17 eV on average (53% of the measured mean), as an offset and not a factor, and the other hybrids' were larger still. In GaN about 0.07 eV of that comes from how the measured ones are defined. Changes within a host were good to 28%, and those over 0.1 eV had the right sign in 96% of pairs. Ten phonon energies were 37% too low, largely as they leave out the ions beyond the cell.", "light": "Missed. All 16 energies were too low, by 0.45 eV on average (17%; DD-r²SCAN's missed by 12% and HISS's by 11%) and by up to 1.3 in ZnO, though changes over 0.2 eV within a host all had the right sign. Ten widths in GaN were within 11% on average, but their order was unreliable.", "cross_sections": "Missed badly. 30 of 44 got a value. The 16 that release under three times their relaxation energy were off by a median factor of 10, and by up to 10⁵. The other 14 were off by a median factor of about 6,000, and by up to 10¹⁰ or more, nearly all too low, as were all 7 at attractive centres.", "barriers": "Missed. The cross-sections' own had a value for only 11, which missed by 0.02 eV on average, or as much as their size. Of the 16 classical barriers on the curves, 8 were under 0.1 eV, and the rest were 0.12 to 2.3 eV. So a high barrier or a small cross-section here doesn't show that the real capture is slow."}, "known_error": "A random sample, of 69 levels of 25 defects, was repeated in HSE06 in a cell about twice as large, at one k-point. In gaps over 2 eV the levels moved by 0.3% of the gap on average, the relaxation energies by 1.5% of their mean and the barriers by 5% of theirs. In narrower gaps those were 1.3%, 7% and 27%, the last mostly in a few cases. Cross-sections typically moved under twofold, but at worst by over 10⁵ (in Ge). By the later, fuller set of those repeats, about one in nine distances between the minima, and one in seven Huang–Rhys factors, moved by 10% or more. Searching 26 crossings in all coordinates changed their barriers by about 20% of their mean, and lowered 5 by over 0.1 eV. In a small cell, VASP's HSE06 repeated 172 sums of the two relaxation energies to 0.3% of their mean in the wider gaps, and to 0.5% in the narrower. In one more it ended in another electronic state, and was 55% higher. A barrier that rests on an extended curve is rough. Searching 61 defects again, with three times the random moves, found a lower state at 7 of their 183 stable charges (4%).", "definitions": "Q is the mass-weighted distance along the straight line from the higher charge's minimum (x = 0) to the lower's (x = 1). A charge's relaxation energy is its energy at the other's structure above its own minimum. Its phonon energy is from the cell's curvature along Q about that minimum, and its Huang–Rhys factor counts the phonons in its relaxation. A barrier on the curves is the least classical energy at which the two states meet, with the carrier at its band's edge. Tunnelling or a crossing off the line can make a real activation energy far lower, and a repulsive centre's field adds to it. Marcus's is (released − λ)²/4λ, for the mean relaxation energy λ, where the two are within twofold. A capture is inverted if it releases more than the final charge's relaxation energy. Light's energies are vertical ones, between the level and that band's edge. They're given where they lie in the gap and both charges keep the carrier on the defect, and don't show that it glows. A width is at half height, for a Gaussian. It takes one vibration along the line for all those in the cell, and so is narrower than they would give wherever soft and stiff ones both take part. A cross-section is for direct capture by many phonons alone, into one final structure, and is the coefficient over √(3kT/m), with the density-of-states mass. It leaves out capture through excited or hydrogen-like states, other vibrations, Auger capture and light, so a real one can be far larger. The carrier is taken to be in its band, though many oxides trap holes by themselves. A host's atom between the sites, with an empty site beside it, has sometimes just swung aside by about 1 Å, with its bonds whole. A small v is a vacancy.", "notes_with_values_in_HSE06_unless_they_name_another_method": ["Some of these results are doubtful; see the notes after them."], "band_gap_eV": {"HSE06": 5.77, "DD-r²SCAN": 6.95, "HISS": 6.62, "r²SCAN": 4.99}, "level_above_valence_band_eV": {"HSE06": 3.65, "DD-r²SCAN": 3.97, "HISS": 4.18, "r²SCAN": 2.69}, "distance_between_the_minima_u½Å": {"HSE06": 2.99, "DD-r²SCAN": 2.96, "HISS": 2.97, "r²SCAN": 3.08}, "longest_move_of_an_atom_Å": {"HSE06": 0.54, "DD-r²SCAN": 0.54, "HISS": 0.55, "r²SCAN": 0.55}, "part_of_each_relaxation_energy_from_ions_beyond_the_cell_eV": 0.21, "states": [{"charge": -2, "net_spin_μB": 0, "structure_in_HSE06": "One Si lies between the sites, with 4 N at 1.74 to 1.79 Å. One C lies 0.78 Å from a 4-fold site of Si, with 3 N at 1.27 to 1.44 Å. A 4-fold site of Si is empty, 1.08 Å from the Si and 4.70 Å from the C. A 4-fold site of Si is empty, 2.13 Å from the Si and 3.08 Å from the C. The two empty sites are 3.00 Å apart. Those two atoms are 3.93 Å apart. Of the host's other atoms, these have drawn together: N–N from 2.91 to 1.52 Å.", "relaxation_energy_eV": {"HSE06": 2.41, "DD-r²SCAN": 2.47, "HISS": 2.84, "r²SCAN": 1.69}, "phonon_energy_meV": {"HSE06": 102, "DD-r²SCAN": 100, "HISS": 108, "r²SCAN": 93}, "Huang_Rhys_factor": {"HSE06": 23.0, "DD-r²SCAN": 24.0, "HISS": 26.0, "r²SCAN": 18.0}}, {"charge": -3, "net_spin_μB": 1, "structure_in_HSE06": "One Si lies between the sites, with 4 N at 1.63 to 1.80 Å. One C lies 0.78 Å from a 4-fold site of Si, with 3 N at 1.27 to 1.45 Å. A 4-fold site of Si is empty, 1.08 Å from the Si and 4.70 Å from the C. A 4-fold site of Si is empty, 2.13 Å from the Si and 3.08 Å from the C. The two empty sites are 3.00 Å apart. Those two atoms are 3.95 Å apart.", "relaxation_energy_eV": {"HSE06": 2.85, "DD-r²SCAN": 3.16, "HISS": 3.19, "r²SCAN": 2.91}, "phonon_energy_meV": {"HSE06": 40, "DD-r²SCAN": 42, "HISS": 42, "r²SCAN": 38}, "Huang_Rhys_factor": {"HSE06": 68.0, "DD-r²SCAN": 72.0, "HISS": 72.0, "r²SCAN": 73.0}}], "electron_capture": {"reaction": "C_Si–v_Si(-2) + e⁻ → C_Si–v_Si(-3)", "centre": "repulsive", "energy_released_eV": {"HSE06": 2.12, "DD-r²SCAN": 2.98, "HISS": 2.45, "r²SCAN": 2.3}, "barrier_rests_on_an_extended_curve_in": "HSE06, DD-r²SCAN, HISS and r²SCAN", "barrier_on_the_curves_eV": {"DD-r²SCAN": 0.02, "r²SCAN": 0.08}, "Marcus's_barrier_eV": {"HSE06": 0.02, "DD-r²SCAN": 0.0, "HISS": 0.03, "r²SCAN": 0.0}, "absorbed_light_that_frees_the_carrier_eV": {"HSE06": 4.53, "DD-r²SCAN": 5.45, "HISS": 5.29, "r²SCAN": 3.99}, "doubts_on_the_cross_section": "In HSE06, HISS and r²SCAN the curves cross close to the minimum at which the coupling was taken, where a coupling that is linear in the move vanishes, so the cross-section may be off tenfold or more, mostly by being too small. The coupling was taken at a minimum beyond the stretch over which the curves follow one orbital, so it may be another orbital's. A point charge overstates the repulsion of so heavy or weakly screened a carrier.", "direct_multiphonon_cross_section_at_300_K_cm²": {"HSE06": 3.1e-22, "HISS": 3e-22, "r²SCAN": 7.7e-22}, "its_range_among_the_hybrids_in_decades": 0.0, "in_HSE06": {"coupling_eV_per_u½Å": 0.059, "coupling_taken_at": "C_Si–v_Si(-2)", "Sommerfeld_factor_at_300_K": 1.1e-05, "coefficient_at_300_K_cm³_per_s": 4.2e-15, "cross_section_cm²": {"150 K": 7.7e-24, "450 K": 2.3e-21}, "its_activation_energy_near_300_K_eV": 0.13}}, "hole_capture": {"reaction": "C_Si–v_Si(-3) + h⁺ → C_Si–v_Si(-2)", "centre": "attractive", "energy_released_eV": {"HSE06": 3.65, "DD-r²SCAN": 3.97, "HISS": 4.18, "r²SCAN": 2.69}, "barrier_on_the_curves_eV": {"HSE06": "not found, as the level stops moving", "DD-r²SCAN": "not found, as the level stops moving", "HISS": "not found, as the level stops moving", "r²SCAN": "not found, as the level stops moving"}, "Marcus's_barrier_eV": {"HSE06": 0.1, "DD-r²SCAN": 0.12, "HISS": 0.11, "r²SCAN": 0.02}, "emitted_light_eV": {"HSE06": 1.24, "DD-r²SCAN": 1.5, "HISS": 1.33, "r²SCAN": 1.0}, "its_width_at_0_K_eV": {"HISS": 0.55}, "no_cross_section": "The curves give none."}, "agreement_between_methods": {"the_level_lies": {"in the gap's upper half": "HSE06, DD-r²SCAN, HISS and r²SCAN"}, "the_electron's_capture_is": {"not inverted": "HSE06, DD-r²SCAN, HISS and r²SCAN"}, "the_hole's_capture_is": {"inverted": "HSE06, DD-r²SCAN, HISS and r²SCAN"}, "range_of_λ_among_the_hybrids_as_percent_of_its_mean": 14}, "atoms_in_HSE06": {"orbital_that_takes_the_carrier": "By Löwdin's projections at x = 0.4 and one k-point, which can make like atoms differ, it has 38% on N10 (mostly p) and 37% on N6 (mostly p), and 1% on the half of the atoms that is furthest from the defect.", "bonds_and_near_distances_that_change_most_Å_from_-2_to_-3": ["N6–N10 1.519 → 2.513", "N6–N9 3.397 → 3.068", "N6–N4 3.222 → 3.000", "N6–N5 2.639 → 2.792", "Si3–N6 1.759 → 1.645", "Si1–N6 1.742 → 1.634", "Si4–N10 1.750 → 1.666", "Si2–N10 1.751 → 1.671", "Si5–N12 1.756 → 1.727"], "columns": "atom | place at x = 0, in Å from the defect's middle | move to x = 1, in Å | moments at x = 0 and 1, in μB | Bader charges likewise", "nearest_atoms": ["Si1 | 0.11 -0.99 0.67 | 0.01 0.01 0.05 | 0.00 0.04 | 3.16 3.18", "C1 | -0.89 1.50 -2.21 | 0.00 -0.01 0.00 | 0.00 0.00 | 1.55 1.57", "N1 | -0.68 2.10 -1.11 | -0.01 0.00 0.00 | 0.00 0.00 | -1.73 -1.74", "N2 | -1.60 0.26 -2.21 | -0.02 0.01 0.00 | 0.00 0.00 | -1.91 -1.92", "N3 | -0.50 2.04 -3.49 | 0.00 0.00 0.00 | 0.00 0.00 | -1.91 -1.91", "N4 | 0.06 -1.95 2.17 | -0.02 -0.03 0.03 | 0.00 0.01 | -2.37 -2.38", "N5 | -0.01 -2.07 -0.69 | 0.01 0.05 -0.01 | 0.00 0.00 | -2.39 -2.39", "N6 | 1.32 0.09 0.03 | -0.05 0.06 0.47 | 0.00 0.39 | -1.57 -1.98", "N7 | -1.47 -0.18 0.76 | -0.03 -0.01 0.01 | 0.00 0.00 | -2.37 -2.38", "N8 | 2.63 -2.38 0.76 | 0.00 -0.04 0.01 | 0.00 0.00 | -2.31 -2.32", "N9 | -0.14 2.14 2.31 | -0.01 0.02 0.03 | 0.00 0.01 | -2.31 -2.31", "N10 | 1.41 -0.05 -1.48 | -0.11 0.08 -0.53 | 0.00 0.40 | -1.58 -1.96", "Si2 | 1.02 -1.69 -1.98 | -0.01 0.07 -0.06 | 0.00 0.03 | 3.18 3.19", "Si3 | 2.81 0.76 0.69 | -0.02 0.00 0.04 | 0.00 0.03 | 3.17 3.19", "Si4 | 2.85 0.77 -2.04 | -0.05 -0.02 -0.05 | 0.00 0.03 | 3.18 3.18", "N11 | 3.83 0.47 -0.67 | -0.09 -0.07 -0.01 | 0.00 0.00 | -2.40 -2.40", "N12 | 3.58 0.29 -3.55 | 0.06 0.04 -0.04 | 0.00 0.01 | -2.39 -2.40", "Si5 | 5.19 -0.42 -3.58 | 0.01 0.01 -0.01 | 0.00 0.00 | 3.18 3.18"]}, "curves_in_HSE06": {"columns": "x | Q in u½Å | the cell's energy in eV above its own minimum, of C_Si–v_Si(-2) | of C_Si–v_Si(-3). Brackets mark a point that the curve leaves out, as one charge's electrons are changing their state there or before it, and a dash one that wasn't obtained.", "points": ["-0.36 | -1.09 | 2.672 | –", "-0.29 | -0.87 | 1.453 | –", "-0.21 | -0.62 | 0.624 | –", "-0.16 | -0.46 | 0.315 | (3.100)", "0.00 | 0.00 | 0.000 | (2.646)", "0.20 | 0.60 | 0.277 | 1.741", "0.40 | 1.20 | 0.813 | 0.888", "0.60 | 1.80 | 1.374 | 0.344", "0.80 | 2.39 | 1.852 | 0.075", "1.00 | 2.99 | 2.203 | 0.000", "1.26 | 3.78 | 2.533 | 0.104", "1.65 | 4.93 | 3.025 | 0.572", "2.03 | 6.06 | (3.792) | 1.430", "2.38 | 7.11 | – | 2.647"]}, "host_crystal": {"primitive_cell_Å": ["0.0000 0.0000 -2.9061", "3.8027 -6.5865 0.0000", "-7.6055 0.0000 0.0000"], "supercell_matrix": [[0, 2, 1], [0, 1, -1], [-4, -1, 0]], "nearest_image_Å": 13.2, "means_over_directions_in_r²SCAN": {"optical_permittivity": 4.02, "static_permittivity": 7.75, "mean_longitudinal_optical_phonon_meV": 130}, "masses_of_one_band_and_valley_in_HSE06": {"electron": {"density_of_states": 0.71, "harmonic_mean": 0.47}, "hole": {"density_of_states": 1.0, "harmonic_mean": 0.96}}}, "notes_on_the_results": {"notes_with_values_in_HSE06_unless_they_name_another_method": ["At the other charge's structure C_Si–v_Si(-2) has a lower electronic state than the one whose values are given: by 0.64 eV in HSE06 (net spin 2 μB), 0.96 eV in DD-r²SCAN (net spin 2 μB), 1.02 eV in HISS (net spin 2 μB) and 0.43 eV in r²SCAN (net spin 2 μB).", "This C_Si–v_Si(-3) lies 0.04 eV above the lowest that was found at that charge. The level between the two charges' lowest states is at 3.61 eV from the valence band's edge.", "C_Si–v_Si(-3) is never the lowest charge (a negative U), by at least 0.18 eV: -2 and -4 are equal at 3.43 eV from the valence band's edge.", "In HSE06, DD-r²SCAN, HISS and r²SCAN the level stops moving along the line before it reaches the valence band. An excited state, which an extended curve may follow, or other motions could still take it there, so this doesn't show that holes are captured slowly.", "In HSE06, DD-r²SCAN, HISS and r²SCAN the carrier changes its orbital on the defect between the minima. The curves keep to one orbital, so barriers beyond that change are less sure."]}, "run_times": ["HSE06 relaxation and search for lower electronic states in our DFT code, 3 runs (167 atoms): 16 to 37 s each on one H100.", "HSE06 in our DFT code: both charges' relaxations, the points of both curves, and the searches for lower electronic states (167 atoms): 249 s on one H100.", "HSE06 relaxation of the perfect supercell, and band edges in the primitive cell, in our DFT code (168 atoms): 27 s on one H200.", "HSE06 electron–phonon couplings with the band edges in our DFT code (167 atoms): 42 s on one H100.", "DD-r²SCAN in our DFT code: both charges' relaxations, the points of both curves, and the searches for lower electronic states (167 atoms): 196 s on one H100.", "DD-r²SCAN relaxation of the perfect supercell, and band edges in the primitive cell, in our DFT code (168 atoms): 17 s on one H200.", "HISS in our DFT code: both charges' relaxations, the points of both curves, and the searches for lower electronic states (167 atoms): 217 s on one H100.", "HISS relaxation of the perfect supercell, and band edges in the primitive cell, in our DFT code (168 atoms): 37 s on one H200.", "r²SCAN in our DFT code: both charges' relaxations, the points of both curves, and the searches for lower electronic states (167 atoms): 692 s on 32 vCPUs (AMD EPYC 9755).", "r²SCAN relaxation of the perfect supercell, and band edges in the primitive cell, in our DFT code (168 atoms): 12 s on 32 vCPUs (AMD EPYC)."]}